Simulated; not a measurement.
{"formula": "SrInMoF6", "space_group": "P-31c", "property": "Bader charges", "method": {"name": "r²SCAN+U (U = 2.7 eV on Mo), with Bader's analysis of the density", "program": "our DFT code", "known_error": "In our tests on over 100 crystals, our DFT code's and VASP's mean charges of an element differed by 0.01 e in the median, and by about 0.3 e at most, in perchlorates, where our DFT code's match a calculation with all the electrons."}, "notes": ["A Bader charge is not an oxidation state: in a salt it's usually smaller, and in an alloy it also counts how the atoms share the space.", "Our own script averages the atoms' charges, and gives any maximum of the density on a bond between two like atoms of a non-metal or metalloid to those atoms.", "The remaining notes are on the crystal's structure and ground state.", "The gap in r²SCAN+U may be too narrow, but a U on Mo or W can also open a gap in a crystal that is really a metal.", "r²SCAN+U can choose the wrong magnetic order, or give one to a crystal that really has none."], "caution": "The crystal's structure or ground state is in some doubt; see the notes after the results.", "values": {"mean_charges_e": {"Sr": 1.74, "In": 0.98, "Mo": 2.15, "F": -0.81}, "mean_basin_volumes_Å3": {"Sr": 18.4, "In": 29.9, "Mo": 13.4, "F": 17.3}}, "structure": {"cell": {"a": 6.246, "c": 9.881}, "sites": [["Sr", "2c", "1/3", "2/3", 0.25], ["In", "2b", 0, 0, 0], ["Mo", "2d", "2/3", "1/3", 0.25], ["F", "12i", 0.0427, 0.3918, 0.6403]], "relaxed_in": "r²SCAN+U (U = 2.7 eV on Mo)", "starting_structure": "a calculated one from the Alexandria database"}, "ground_state": {"method": "r²SCAN+U", "program": "our DFT code", "energy_above_hull_meV_per_atom": 120, "magnetic_order": "ferromagnetic", "kind_of_order_is_decided_in_this_method": false}, "notes_on_the_results": {"notes": ["The remaining notes are on the crystal's structure and ground state.", "The lowest calculated mixture of competing phases rests on the fitted energy of Mo, with which that metal's compounds are usually off by 0.1 eV for each of its atoms, and seldom by over 0.3. Alloys and other metal-rich compounds of Mo are left out in r²SCAN+U, and one of them might lower the mixture.", "The magnetic order is undecided, since the lowest states are too close to rank with confidence.", "The gap depends on the order: in r²SCAN+U and on the same k-points, another state, with opposed spins and no net moment, has a gap that is 0.20 eV wider."]}, "run_times": {"this_property": ["Our DFT code, r²SCAN+U single point with Bader charges (18 atoms, 144 k-points, spin-polarised): 23 s on 16 vCPUs (AMD EPYC)."]}}